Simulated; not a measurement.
{"formula": "C8H12CdN8O4", "space_group": "P2_1/c", "property": "orbital make-up of the electronic states", "method": {"name": "r²SCAN+rVV10, with Löwdin's projections of the states", "program": "our DFT code", "known_error": "In our tests on 61 crystals, our DFT code and VASP agreed within 0.05 eV on a centre and 1 point on a share nine times in ten, but another choice of orbitals often changes a share by 10 to 60% of itself, and typically moves a centre by 0.1 eV, or by 0.3 for an early metal's d and 0.7 for a metal's p."}, "notes": ["Our DFT code projects the states on free atoms' orbitals, made orthogonal by Löwdin's method, and our own script averages over energy, so counts and shares are approximate.", "A shell's centre is the mean energy of the middle 80% of its filled states, over all its element's atoms, and its marks are the means around their 10% and 90% points. Its count includes its share of the bonds, so a formally empty shell has one too.", "In our tests against measurement (in arXiv:1505.05245 and arXiv:2007.11150), r²SCAN put the d states of Zn and Cd 1.6 to 3.2 eV too high.", "Energies are from the valence-band top, and states are counted down to −12 eV, or −17 for Cd 4d. A shell may have gaps between its marks, so its centre is a mean and needn't be a level. Weight in a distant band can pull a mark far out, and the centre too.", "The shares of the highest filled and the lowest empty state are means over any states that are degenerate with them. Those within 0.3 eV can differ, since a flatter band nearby can outweigh that state.", "The rest of the states lies in shells that aren't named, such as most elements' outer s, or in no orbital, as between the atoms. Most metals' empty p shells aren't projected on, so their neighbours' counts and shares take in part of that weight.", "The remaining notes are on the crystal's structure and ground state.", "The gap in r²SCAN+rVV10 is typically 20 to 30% too narrow, by our tests."], "caution": "Some of these results are doubtful; see the notes after them.", "values": {"filled_shells": {"Cd 4d": {"electrons_per_atom": 10.0, "centre_eV": -6.66, "lower_mark_eV": -7.4, "upper_mark_eV": -4.6}, "C 2p": {"electrons_per_atom": 2.8, "centre_eV": -4.86, "lower_mark_eV": -10.2, "upper_mark_eV": -0.9}, "O 2p": {"electrons_per_atom": 5.1, "centre_eV": -4.6, "lower_mark_eV": -8.4, "upper_mark_eV": -1.9}, "N 2p": {"electrons_per_atom": 3.3, "centre_eV": -4.19, "lower_mark_eV": -10.2, "upper_mark_eV": -1.5}, "H 1s": {"electrons_per_atom": 0.5, "centre_eV": -6.7, "lower_mark_eV": -9.1, "upper_mark_eV": -3.2}}, "shares_within_0.3_eV_of_the_valence_band_top_percent": {"C 2p": 62, "N 2p": 36, "O 2p": 1, "the rest": 1}, "shares_within_0.3_eV_of_the_conduction_band_bottom_percent": {"C 2p": 65, "N 2p": 30, "H 1s": 1, "the rest": 4}, "shares_of_the_highest_filled_state_percent": {"C 2p": 63, "N 2p": 35, "the rest": 1}, "shares_of_the_lowest_empty_state_percent": {"C 2p": 65, "N 2p": 29, "H 1s": 1, "the rest": 4}}, "structure": {"cell": {"a": 4.751, "b": 10.986, "c": 12.325, "beta": 102.4}, "sites": [["Cd", "2a", 0, 0, 0], ["C", "4e", 0.2636, 0.0664, 0.6856], ["C", "4e", 0.2854, 0.0882, 0.4883], ["C", "4e", 0.3877, 0.0333, 0.5916], ["C", "4e", 0.3972, 0.0553, 0.3977], ["O", "4e", 0.2755, 0.6744, 0.5322], ["O", "4e", 0.3304, 0.14, 0.0929], ["N", "4e", 0.0323, 0.1637, 0.7886], ["N", "4e", 0.1229, 0.1709, 0.6941], ["N", "4e", 0.1166, 0.0587, 0.8355], ["N", "4e", 0.2626, 0.5047, 0.2736], ["H", "4e", 0.1135, 0.1548, 0.4787], ["H", "4e", 0.3069, 0.7057, 0.607], ["H", "4e", 0.2318, 0.2043, 0.1284], ["H", "4e", 0.312, 0.0973, 0.3177], ["H", "4e", 0.4496, 0.683, 0.5022], ["H", "4e", 0.4832, 0.1027, 0.1516]], "relaxed_in": "r²SCAN+rVV10", "starting_structure": "a measured one from the Crystallography Open Database"}, "ground_state": {"method": "r²SCAN+rVV10", "program": "our DFT code", "energy_above_hull_meV_per_atom": 205, "magnetic_order": "none"}, "notes_on_the_results": {"notes": ["What a shell has below the lowest energy that is counted, as in the 2s bands of N, O and F, is left out, so its count can be short. That limit may run through a band here, so the marks and centres of C 2p and N 2p may depend on it.", "The remaining notes are on the crystal's structure and ground state.", "Its volume ends 10% smaller and its cell's a ends 11% shorter than in the measured structure from which it began. The calculation leaves out thermal and zero-point expansion."]}, "run_times": {"this_property": ["Our DFT code, r²SCAN+rVV10 single point with density of states (66 atoms, 54 k-points, 300-point k-mesh for the density of states): 2.0 min on 16 vCPUs (AMD EPYC)."]}}